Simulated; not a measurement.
{"material": "amorphous SiO₂/largely crystalline HfO₂ with an oxide layer of 75% Sc and 25% Ti", "family": "dipole layers between amorphous silica and largely crystalline hafnia", "design": {"dopant": "Ti", "codopant": "Sc", "share": 75}, "added_cations_1e14_per_cm2": {"Sc": 5.44, "Ti": 1.81}, "method": "Learned potentials made this structure. NEP89 quenched the two films, and PET-MAD relaxed them, and then, with every mass set to 25 u, melted the middle of the stack at 5000 K, held it at 3200 K for 4.5 ps, cooled it to 1400 K in 9 ps and then to 100 K, and relaxed it. r²SCAN at 500 eV (PAW, Γ point, dipole correction) then relaxed it for up to 12 steps, towards 0.12 eV/Å. Atoms tagged 0 stayed where the potentials put them, and those tagged 2 moved as one body. The undoped stacks' and crystalline oxides' values were calculated beforehand in the DFT code, with the same PAW files. A threshold shift is the vacuum step of a blank, which is the same stack with a layer of HfO₂, less this stack's.", "check_against_measurements": "This method missed its check: for six elements, differences between mean shifts were 0.32 V off, where 0.25 was allowed and predicting no change gives 0.44. That supports a large change's direction, and not its size. The other quantities are unchecked. Measured with Sc alone, in other stacks: −0.05 V for a whole film of its oxide, with fixed charge taken out (Adachi et al., ECS Transactions 11(4), 157, 2007). Measured with Ti alone, in other stacks: about +0.25 V for 1 nm of its oxide (Maeng et al., Applied Physics Letters 96, 082905, 2010).", "limits": "There is no silicon channel, gate metal or fixed charge, and the layer was put at the interface by hand. The potentials have no explicit long-range electrostatics. PET-MAD's energies favour large dipoles more than r²SCAN's do, so it probably exaggerates differences between layers. The slab's free faces can set its gap. The melt's height is fixed by an assumed volume for each oxide, which the added thickness mostly repeats.", "note": "This is one small glass. Its step scatters from glass to glass by 0.6 to 1.2 V, depending on the layer, so only the mean of many is a prediction. A state's shares are as the DFT code divides it among the atoms, and another division would give other shares.", "zero_of_the_shifts": "The blank only adds HfO₂ to HfO₂, which should shift nothing, yet its vacuum step lies 0.26 ± 0.05 V from that of the stack with no layer, for an unknown cause. So the zero of these shifts is unsure by about that much, and those from the blank were mostly more negative than the measured ones. This layer's mean shift is negative from the blank and positive from the stack with no layer, so the calculation doesn't show which way it moves a threshold.", "threshold_shift_of_all_cells_V": {"mean": -0.134, "standard_error": 0.06, "cells": 128, "mean_from_the_stack_with_no_layer": 0.131}, "r2SCAN": {"vacuum_step_hafnia_less_silica_eV": -0.248, "slab_gap_eV": 2.595, "highest_filled_state_shares": {"O": 0.94, "Si": 0.0, "Hf": 0.06, "Sc": 0.0, "Ti": 0.0}, "lowest_empty_state_shares": {"O": 0.22, "Si": 0.01, "Hf": 0.02, "Sc": 0.04, "Ti": 0.71}, "threshold_shift_V": -1.041, "largest_force_left_eV_per_angstrom": 0.068, "dopants": {"Sc": {"effective_coordination_number": 4.32, "oxygen_bond_angstrom": 2.04, "share_of_its_oxygens_on_Si": 0.32, "share_of_its_oxygens_on_Hf": 0.59}, "Ti": {"effective_coordination_number": 4.11, "oxygen_bond_angstrom": 1.865, "share_of_its_oxygens_on_Si": 0.56, "share_of_its_oxygens_on_Hf": 0.33}}, "Si_O_Si_bridges": 43, "oxygens_on_one_Si": 10, "O_O_bonds": 0}, "structure_from_the_learned_potentials": {"cell_angstrom": [10.5, 10.5, 29.0], "elements": "O O O Si O Si Si Si Si O O O Si O O Si O O Si O Si O O Si O Si O Si O Si O O O O O Si O O Si O Si O O O O O O Si O O O O O O O Si O Si Si Si Si O Si O O O O O Si O O O O Hf O Hf Hf O O O O O O O O O Hf Hf O O O Hf O Hf O O O O Hf O Hf O O O Hf O Hf Hf O O O O Hf Hf Hf O Hf Hf O Hf O O O Hf Hf Hf O O O Hf O Hf O O O O O O O O Hf O O O O Sc O Ti O Sc O O O O Sc O O O Ti O Sc Sc O O Sc", "tags": "101001111001011111000011000010001111110101010010000100011110101101010100221221221222211121211122222122112111212212211112111122121221112121111222111111111111111111111", "positions_angstrom": [[2.768, 5.299, 10.384], [8.64, 5.703, 7.709], [1.911, 9.699, 9.292], [5.654, 4.928, 6.899], [6.681, 10.021, 9.009], [5.419, 0.452, 8.924], [1.468, 1.256, 11.652], [4.004, 4.961, 11.358], [1.562, 4.794, 9.421], [6.353, 4.644, 8.346], [8.553, 8.902, 7.591], [10.41, 0.88, 11.823], [1.719, 0.686, 8.69], [8.092, 10.157, 12.218], [8.457, 5.349, 16.049], [9.538, 10.066, 11.474], [2.382, 0.032, 12.255], [4.407, 2.107, 12.719], [2.967, 1.622, 6.121], [2.766, 3.223, 5.81], [8.082, 9.222, 9.088], [2.188, 3.916, 8.179], [7.805, 7.864, 9.963], [3.194, 3.013, 13.343], [8.873, 7.211, 5.562], [7.969, 4.474, 8.556], [9.904, 9.843, 5.55], [2.728, 4.519, 6.764], [9.231, 3.529, 12.357], [0.227, 0.651, 6.091], [0.451, 7.987, 6.931], [4.494, 1.259, 5.628], [4.986, 6.273, 11.541], [9.245, 10.052, 9.878], [8.302, 4.596, 10.134], [3.219, 8.801, 9.064], [1.707, 1.577, 10.058], [5.944, 8.58, 12.12], [8.563, 2.838, 6.168], [5.179, 1.16, 10.37], [8.208, 5.837, 6.138], [8.052, 7.751, 13.296], [2.876, 1.287, 7.715], [4.875, 3.753, 10.753], [8.455, 3.114, 7.782], [5.592, 3.574, 6.034], [3.474, 4.591, 12.859], [9.53, 8.482, 6.377], [0.432, 0.506, 7.707], [6.58, 5.996, 6.091], [1.726, 0.815, 5.429], [3.777, 8.294, 10.491], [4.114, 5.325, 7.025], [0.811, 6.047, 8.718], [7.326, 1.817, 5.753], [7.164, 9.162, 13.086], [3.768, 10.269, 14.819], [5.366, 2.355, 11.444], [4.543, 7.831, 11.805], [1.43, 6.865, 7.466], [7.724, 3.54, 13.009], [1.761, 5.754, 6.315], [9.64, 4.557, 11.176], [0.428, 4.068, 10.331], [8.563, 4.352, 5.482], [3.564, 7.896, 13.124], [5.712, 1.647, 7.866], [4.322, 9.827, 8.478], [5.797, 2.002, 6.296], [9.238, 9.712, 17.82], [2.737, 7.598, 8.096], [9.898, 2.016, 5.787], [8.143, 3.031, 21.758], [9.616, 10.03, 23.142], [4.035, 10.084, 17.739], [9.618, 3.03, 23.142], [1.779, 8.28, 22.039], [6.589, 3.411, 17.558], [0.412, 4.778, 23.51], [2.892, 6.53, 21.755], [9.393, 0.995, 15.696], [5.613, 6.532, 21.561], [8.471, 1.282, 23.571], [3.22, 4.78, 23.569], [8.141, 6.534, 21.759], [3.244, 2.932, 14.92], [5.347, 3.003, 19.359], [2.643, 8.356, 17.984], [0.412, 8.281, 23.513], [6.087, 1.283, 16.146], [5.612, 10.031, 21.561], [5.499, 10.142, 19.402], [9.439, 8.315, 19.885], [0.267, 6.466, 19.485], [0.366, 3.03, 21.554], [5.66, 1.28, 23.518], [2.894, 3.031, 21.754], [8.472, 8.283, 23.571], [4.366, 3.029, 23.145], [4.196, 1.229, 19.784], [7.03, 1.282, 22.046], [3.219, 1.281, 23.568], [6.71, 6.523, 18.03], [1.21, 6.844, 17.636], [7.031, 4.781, 22.045], [9.46, 8.189, 15.545], [5.341, 6.342, 19.523], [10.473, 10.088, 19.496], [0.363, 10.029, 21.556], [4.296, 4.738, 19.409], [0.364, 6.531, 21.556], [8.473, 4.783, 23.57], [7.983, 8.199, 18.455], [7.028, 8.282, 22.048], [1.781, 4.779, 22.039], [3.96, 2.734, 17.728], [8.022, 4.848, 18.193], [10.348, 9.92, 16.188], [9.464, 1.263, 19.74], [4.363, 10.03, 23.146], [9.25, 6.604, 18.033], [9.258, 3.161, 17.672], [6.791, 4.658, 19.901], [7.94, 2.189, 16.304], [1.78, 1.281, 22.038], [9.617, 6.531, 23.142], [6.688, 8.381, 19.98], [5.661, 4.78, 23.515], [1.454, 1.419, 19.72], [4.364, 6.529, 23.145], [5.616, 3.03, 21.561], [5.468, 9.78, 15.938], [1.348, 4.746, 19.874], [6.542, 9.477, 17.655], [3.219, 8.28, 23.567], [1.523, 8.315, 19.829], [0.412, 1.281, 23.51], [1.315, 10.085, 17.664], [6.659, 1.233, 19.779], [0.404, 6.474, 14.27], [10.395, 2.999, 19.535], [2.891, 10.031, 21.755], [8.14, 10.032, 21.758], [5.66, 8.28, 23.52], [0.948, 9.302, 14.468], [4.89, 3.092, 16.066], [5.24, 5.036, 15.392], [2.643, 9.518, 13.733], [9.38, 4.778, 19.704], [6.964, 5.969, 14.93], [7.67, 3.06, 14.557], [10.322, 8.766, 12.059], [4.171, 7.907, 19.148], [7.197, 5.1, 13.005], [7.727, 6.635, 11.459], [6.72, 9.935, 14.381], [5.768, 7.655, 15.181], [1.837, 2.551, 12.562], [10.088, 7.89, 13.689], [9.607, 6.074, 11.691], [4.096, 6.661, 14.944], [10.214, 6.402, 16.216], [3.223, 7.837, 16.15], [6.858, 2.573, 12.018], [2.904, 1.186, 18.336]]}, "structure_after_r2SCAN": {"cell_angstrom": [10.5, 10.5, 29.0], "elements": "O O O Si O Si Si Si Si O O O Si O O Si O O Si O Si O O Si O Si O Si O Si O O O O O Si O O Si O Si O O O O O O Si O O O O O O O Si O Si Si Si Si O Si O O O O O Si O O O O Hf O Hf Hf O O O O O O O O O Hf Hf O O O Hf O Hf O O O O Hf O Hf O O O Hf O Hf Hf O O O O Hf Hf Hf O Hf Hf O Hf O O O Hf Hf Hf O O O Hf O Hf O O O O O O O O Hf O O O O Sc O Ti O Sc O O O O Sc O O O Ti O Sc Sc O O Sc", "tags": "101001111001011111000011000010001111110101010010000100011110101101010100221221221222211121211122222122112111212212211112111122121221112121111222111111111111111111111", "positions_angstrom": [[2.784, 5.345, 10.326], [8.64, 5.703, 7.709], [1.984, 9.72, 9.285], [5.654, 4.928, 6.899], [6.681, 10.021, 9.009], [5.392, 0.406, 8.858], [1.41, 1.21, 11.596], [4.027, 4.944, 11.257], [1.562, 4.8, 9.412], [6.353, 4.644, 8.346], [8.553, 8.902, 7.591], [10.381, 0.779, 11.846], [1.719, 0.686, 8.69], [8.11, 10.022, 12.203], [8.344, 4.953, 15.693], [9.545, 9.953, 11.447], [2.355, -0.007, 12.116], [4.387, 2.134, 12.666], [2.967, 1.622, 6.121], [2.766, 3.223, 5.81], [8.082, 9.222, 9.088], [2.188, 3.916, 8.179], [7.778, 7.839, 9.926], [3.11, 3.012, 13.224], [8.873, 7.211, 5.562], [7.969, 4.474, 8.556], [9.904, 9.843, 5.55], [2.728, 4.519, 6.764], [9.183, 3.396, 12.272], [0.227, 0.651, 6.091], [0.451, 7.987, 6.931], [4.494, 1.259, 5.628], [5.063, 6.23, 11.398], [9.241, 10.05, 9.853], [8.319, 4.609, 10.121], [3.268, 8.817, 8.977], [1.596, 1.591, 10.014], [5.849, 8.637, 12.057], [8.563, 2.838, 6.168], [4.977, 1.07, 10.284], [8.208, 5.837, 6.138], [7.936, 7.528, 13.028], [2.876, 1.287, 7.715], [4.806, 3.69, 10.639], [8.455, 3.114, 7.782], [5.592, 3.574, 6.034], [3.461, 4.604, 12.759], [9.53, 8.482, 6.377], [0.432, 0.506, 7.707], [6.58, 5.996, 6.091], [1.726, 0.815, 5.429], [3.896, 8.285, 10.342], [4.114, 5.325, 7.025], [0.811, 6.047, 8.718], [7.326, 1.817, 5.753], [7.159, 8.99, 12.997], [3.613, 10.023, 14.602], [5.277, 2.275, 11.321], [4.549, 7.784, 11.686], [1.43, 6.865, 7.466], [7.633, 3.327, 12.829], [1.761, 5.754, 6.315], [9.638, 4.503, 11.198], [0.439, 4.094, 10.344], [8.563, 4.352, 5.482], [3.436, 7.706, 12.866], [5.712, 1.647, 7.866], [4.354, 9.788, 8.283], [5.797, 2.002, 6.296], [9.019, 9.253, 17.433], [2.737, 7.598, 8.096], [9.898, 2.016, 5.787], [7.87, 2.608, 21.395], [9.344, 9.607, 22.78], [3.819, 9.67, 17.429], [9.345, 2.607, 22.78], [1.506, 7.857, 21.677], [6.39, 3.024, 17.217], [0.139, 4.355, 23.148], [2.619, 6.107, 21.392], [9.288, 0.638, 15.366], [5.34, 6.109, 21.198], [8.198, 0.858, 23.208], [2.947, 4.357, 23.206], [7.868, 6.11, 21.396], [3.014, 2.908, 14.781], [5.11, 2.6, 19.021], [2.413, 7.945, 17.642], [0.139, 7.858, 23.15], [5.848, 0.923, 15.87], [5.339, 9.607, 21.199], [5.255, 9.737, 19.078], [9.173, 7.913, 19.556], [0.051, 6.025, 19.129], [0.093, 2.606, 21.192], [5.387, 0.856, 23.155], [2.621, 2.607, 21.392], [8.199, 7.859, 23.209], [4.093, 2.606, 22.782], [3.943, 0.82, 19.458], [6.756, 0.858, 21.684], [2.946, 0.858, 23.205], [6.507, 6.111, 17.605], [1.039, 6.395, 17.3], [6.758, 4.358, 21.682], [9.364, 7.727, 15.138], [5.133, 5.928, 19.145], [10.232, 9.661, 19.134], [0.09, 9.606, 21.193], [4.073, 4.336, 19.05], [0.091, 6.108, 21.193], [8.2, 4.36, 23.208], [7.77, 7.775, 18.127], [6.754, 7.858, 21.685], [1.508, 4.355, 21.677], [3.779, 2.309, 17.402], [7.826, 4.44, 17.827], [10.158, 9.511, 15.836], [9.206, 0.824, 19.362], [4.09, 9.606, 22.783], [9.065, 6.203, 17.676], [9.021, 2.728, 17.329], [6.566, 4.265, 19.533], [7.749, 1.716, 15.989], [1.507, 0.857, 21.676], [9.344, 6.108, 22.78], [6.423, 7.919, 19.621], [5.388, 4.356, 23.152], [1.196, 0.999, 19.354], [4.091, 6.106, 22.782], [5.342, 2.606, 21.198], [5.272, 9.402, 15.687], [1.113, 4.32, 19.511], [6.337, 9.09, 17.368], [2.946, 7.857, 23.204], [1.264, 7.91, 19.466], [0.138, 0.858, 23.148], [1.1, 9.674, 17.304], [6.418, 0.82, 19.425], [0.511, 6.13, 13.999], [10.145, 2.558, 19.182], [2.618, 9.607, 21.393], [7.867, 9.608, 21.396], [5.386, 7.857, 23.157], [0.864, 8.973, 14.214], [4.769, 2.768, 15.801], [5.119, 4.749, 15.144], [2.505, 9.3, 13.491], [9.151, 4.357, 19.342], [6.786, 5.729, 14.765], [7.476, 2.683, 14.295], [10.324, 8.6, 11.86], [3.923, 7.455, 18.786], [7.084, 4.87, 12.827], [7.582, 6.483, 11.305], [6.818, 9.614, 14.396], [5.534, 7.381, 14.821], [1.788, 2.561, 12.405], [10.052, 7.434, 13.328], [9.547, 6.006, 11.758], [3.881, 6.286, 14.604], [10.108, 5.958, 15.868], [3.016, 7.456, 15.813], [6.827, 2.41, 11.729], [2.683, 0.782, 17.989]]}, "run_times": ["melt and quench of 2 cells with the learned potential PET-MAD, 64 runs (165 atoms): 2,443 to 5,454 s each on 4 vCPUs (AMD EPYC, Intel Xeon).", "r²SCAN relaxation, 128 runs (165 atoms): 82 to 1,142 s each on 16 vCPUs (AMD EPYC, Intel Xeon).", "HSE06 single point, 4 runs (165 atoms): 401 to 666 s each on 16 vCPUs (AMD EPYC)."]}